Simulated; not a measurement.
{"about": "The threshold displacement energy is the least kinetic energy that one atom of a crystal has to be given for a defect to be left behind. It decides which ions and electrons damage the crystal in plasma etching, ion implantation and electron microscopy, and it depends strongly on the direction of the kick.", "case": "Al, bonded to 4 As, in AlAs (zinc blende structure), kicked in one direction (random direction 6, along [1 1 0.17], 28° from pointing at a bonded neighbour)", "series": ["Displacing Al, bonded to 4 As, in AlAs (zinc blende structure), as the kick's direction (indexed in cubic axes) changes", "Displacing an atom A, bonded to 4 X, in crystals AX of the zinc blende structure, with the kick's direction fixed (random direction 6, along [1 1 0.17], 28° from pointing at a bonded neighbour), as the crystal changes"], "method": "Born–Oppenheimer molecular dynamics in r²SCAN, in VASP (plane waves to 300 eV, the PAW files Al, As, one mean-value k-point, no spin, and Gaussian smearing of 0.1 eV), in a cell of 144 atoms at the lattice constants of r²SCAN. One atom of the relaxed crystal is given the kick, and our own velocity Verlet integrator moves the atoms on VASP's forces. Friction on the half of the atoms that lie farthest from the kick stands in for the rest of the crystal. A trajectory ends once every atom is back on a site of its own element, though not necessarily its first one, or once the damage has stopped changing. What is left is then relaxed, and counts as damage if an atom is still out of place and the cell lies over 0.5 eV above the perfect one. The kick is raised in strides of 20%, or more while no atom gets far, and the first stride that leaves damage is halved. Where an atom first went over 1.8 bonds and came back, at under two thirds of the threshold, the kicks 9.5% on either side are tried too.", "limits": "The nuclei are classical and start at rest, with no thermal or zero-point motion, which would blur the threshold. The electrons stay in their lowest state without spin, so excited states and doping play no part. The cell as a whole is neutral, though a vacancy and an interstitial in it can take opposite charges. Damage counts as lasting if it's still there at the end, however small the barrier to its healing, so much of it may not survive at room temperature. A stronger kick doesn't always leave more damage, and a narrow window of damage can be missed between the kicks that were tried, or below them.", "tests_of_the_method": "The cell's size, the friction and the rules for ending a trajectory were tested without DFT, on 180 thresholds in eight classical models of Si, diamond, SiC, GaN, CdTe, quartz and MgO, against longer runs in cells of about 4,000 atoms with no friction, and with the damage relaxed in both. Of the thresholds for any damage, 60% were the same and 86% within 20%, but 8% differed by over a factor of 1.5, and those for a vacancy and an interstitial did about as well. In the same models a search in steps of 9.5% found a lower window of damage in a tenth of the cases, a median 30% lower. The PAW files' errors at short range are from two free atoms' energy in r²SCAN, in VASP at 400 eV, less that with all electrons, in PySCF. Of 24 relaxed vacancy–interstitial pairs that were drawn at random (in Al2O3, AlN, GaAs, Ge, MgO, Si3N4, SiC, SiGe, SiO2), and run for 0.5 ps at about 250 K, 24 lasted. ", "lab_check": "In tetrahedral semiconductors this method passed its check against measurements. It sets r²SCAN's least threshold for a vacancy and an interstitial, over 10 to 16 directions, against one study's least threshold for each atom, as measured by irradiation with electrons: Si in Si, 10.4 against 12.9 eV (−19%, Loferski and Rappaport, Phys. Rev. 111, 432 (1958)); Ge in Ge, 9.52 against 14.5 eV (−34%, Loferski and Rappaport, Phys. Rev. 111, 432 (1958)); C in diamond, 31.1 against 35 eV (−11%, Phys. Rev. B 14, 3690 (1976)); C in SiC (3C), 18 against 21 eV (−14%, Limoge, C. R. Physique 9, 370 (2008)); As in GaAs, 10.4 against 10 eV (+4%, Barry et al., IEEE Trans. Nucl. Sci. 37, 1726 (1990)); P in InP, 10.4 against 8 eV (+30%, Massarani and Bourgoin, Phys. Rev. B 34, 2470 (1986)); Ga in GaN, 23.7 against 19 eV (+25%, IEEE Trans. Nucl. Sci. (2002)). The median error is 19%, against a pass mark of 25%. Of the 13 pairs whose measured values differ by a factor of 1.5 or more, 11 are in the right order, against a mark of 80%, and the error in their log ratios is 32% of those ratios' size, against a mark of 50%. Our rule for an empty site was changed after InP's first results had been seen. That is 7 of the 14 atoms that were planned, and the rest were left out for their cost and their little use in chips. Indium in InP wasn't among them, as its two measurements disagree (3 to 4 eV, and 6.7), but our 10.4 eV is at least 55% over both, and with 6.7 the pairs' order would just miss its mark. Our damage may be among any element and has to last only a picosecond or less, whereas a measurement is put down to one element, and sees only defects that last far longer.", "crystal_in_r²SCAN": {"name": "AlAs (zinc blende structure)", "axes_in_which_directions_are_indexed_Å": {"a": [5.676, 0.0, 0.0], "b": [0.0, 5.676, 0.0], "c": [0.0, 0.0, 5.676]}, "volume_per_atom_Å³": 22.86, "masses_Da": {"Al": 26.98, "As": 74.92}, "shortest_distance_between_the_supercell's_images_Å": 16.5, "the_struck_atom's_bonds_Å": {"As": [2.46, 2.46, 2.46, 2.46]}, "the_struck_atom's_Bader_charge": 1.98, "mean_Bader_charges": {"Al": 1.98, "As": -1.98}}, "direction": {"name": "random direction 6, along [1 1 0.17], 28° from pointing at a bonded neighbour", "unit_vector": [0.7, 0.704, 0.12], "atoms_near_its_line": [{"element": "As", "ahead_Å": 2.16, "aside_Å": 1.17}, {"element": "Al", "ahead_Å": 3.98, "aside_Å": 0.48}]}, "threshold_displacement_energy_in_r²SCAN": {"for_any_lasting_damage": {"eV": 16.4, "between_eV": [15.7, 17.2]}, "for_a_vacancy_and_an_interstitial": {"eV": 16.4, "between_eV": [15.7, 17.2]}, "about": "Each is the middle of the two kicks that it lies between. The second needs an empty site: one that is left over when as many sites as possible are each given an atom of their own, within 0.8 of their shortest bond, or 0.65 for an atom of another element that has a nearer site. The second is usually sought up to three times the first, or 153 eV. The first also counts switched bonds and swapped atoms, if they cost over 0.5 eV. Either counts damage among any of the crystal's elements, and not only the struck one."}, "kicks_tried_in_r²SCAN": [{"kick_eV": 6.91, "outcome": "no damage: the crystal healed", "farthest_move_of_the_struck_atom_Å": 2.18, "most_kinetic_energy_of_another_atom_eV": 1.9, "fs": 200, "steps": 53, "drift_in_energy_as_percent_of_the_kick": 0.1}, {"kick_eV": 8.29, "outcome": "no damage: the crystal healed", "farthest_move_of_the_struck_atom_Å": 2.46, "most_kinetic_energy_of_another_atom_eV": 2.3, "fs": 271, "steps": 73, "drift_in_energy_as_percent_of_the_kick": -0.2}, {"kick_eV": 9.95, "outcome": "no damage: the crystal healed", "farthest_move_of_the_struck_atom_Å": 2.66, "most_kinetic_energy_of_another_atom_eV": 2.7, "fs": 406, "steps": 109, "drift_in_energy_as_percent_of_the_kick": 0.9}, {"kick_eV": 11.9, "outcome": "no damage: the crystal healed", "farthest_move_of_the_struck_atom_Å": 2.88, "most_kinetic_energy_of_another_atom_eV": 3.1, "fs": 268, "steps": 81, "drift_in_energy_as_percent_of_the_kick": -0.3}, {"kick_eV": 14.3, "outcome": "no damage: the crystal healed", "farthest_move_of_the_struck_atom_Å": 3.19, "most_kinetic_energy_of_another_atom_eV": 3.6, "fs": 491, "steps": 141, "drift_in_energy_as_percent_of_the_kick": -0.5}, {"kick_eV": 15.7, "outcome": "no damage: the crystal healed", "farthest_move_of_the_struck_atom_Å": 3.49, "most_kinetic_energy_of_another_atom_eV": 3.9, "fs": 285, "steps": 89, "drift_in_energy_as_percent_of_the_kick": -0.3}, {"kick_eV": 17.2, "outcome": "damage (empty sites: 1 Al; atoms between sites or sharing one: 1 Al)", "farthest_move_of_the_struck_atom_Å": 5.2, "most_kinetic_energy_of_another_atom_eV": 4.1, "stored_energy_eV": 5.43, "fs": 578, "steps": 148, "drift_in_energy_as_percent_of_the_kick": -0.5}], "course_of_the_weakest_damaging_kick_in_r²SCAN": {"kick_eV": 17.2, "columns": ["fs", "the struck atom's distance from its site, Å", "its kinetic energy, eV", "the cell's potential energy, eV"], "rows": [[4.09, 0.45, 15.95, 1.23], [5.14, 0.56, 15.14, 2.03], [7.34, 0.78, 12.73, 4.36], [11.14, 1.1, 8.23, 8.06], [17.21, 1.47, 8.26, 5.16], [24.36, 1.87, 8.58, 4.13], [36.48, 2.57, 6.49, 6.61], [54.83, 3.44, 1.4, 11.08], [81.4, 3.94, 1.06, 11.37], [123.01, 4.69, 1.04, 13.58], [184.17, 5.0, 0.76, 11.08], [273.57, 5.15, 0.09, 9.11], [404.48, 4.54, 0.24, 9.87]], "highest_potential_energy": {"eV": 13.6, "as_percent_of_the_kick": 79, "fs": 127.1, "the_struck_atom's_distance_from_its_site_Å": 4.76}, "most_kinetic_energy_of_another_atom": {"element": "As", "eV": 4.14, "fs": 21.5}, "closest_approaches_Å": {"Al–Al": 2.34, "Al–As": 1.69, "As–As": 2.78}, "error_of_the_PAW_files_for_two_free_atoms_that_close_as_percent_of_the_kick": {"Al–As": -0.2}}, "what_it_leaves_in_r²SCAN": {"kick_eV": 17.2, "the_struck_atom_ends": "between sites, 4.8 Å from its start", "empty_sites": [{"element": "Al", "from_the_struck_atom's_site_Å": 0.0}], "atoms_out_of_place": 1, "those_atoms": [{"atom": "the struck Al (number 0)", "moved_Å": 4.81, "nearest_site": "As", "from_that_site_Å": 2.42, "from_the_nearest_empty_site_or_its_periodic_image_Å": 4.81, "neighbours_Å": [["As", 2.43], ["As", 2.44], ["As", 2.44], ["As", 2.5], ["Al", 3.01], ["Al", 3.01], ["Al", 3.01]]}], "atoms_that_took_a_like_atom's_site": 0, "stored_energy_eV": 5.43, "stored_as_percent_of_the_kick": 32}, "energies_by_method": {"about": "Single points in VASP, without spin, on the r²SCAN structures from the kick of 17.2 eV, each less the perfect cell's energy in the same method. They show how far the methods agree on the energies behind the threshold, and aren't thresholds themselves.", "potential_energy_of_its_highest_frame": {"r²SCAN": {"eV": 13.6}, "PBEsol": {"eV": 11.4, "percent_over_r²SCAN": -16.2}, "RPBE": {"eV": 11.91, "percent_over_r²SCAN": -12.4}, "HSE06": {"eV": 13.5, "percent_over_r²SCAN": -0.8}, "with_other_settings": {"r²SCAN on four k-points": {"eV": 13.59, "percent_over_r²SCAN": 0.0}}, "the_methods_agree_on_its_sign": true}, "energy_stored_in_the_relaxed_damage": {"r²SCAN": {"eV": 5.43}, "PBEsol": {"eV": 4.61, "percent_over_r²SCAN": -15.1}, "RPBE": {"eV": 4.7, "percent_over_r²SCAN": -13.5}, "HSE06": {"eV": 5.48, "percent_over_r²SCAN": 0.8}, "with_other_settings": {"r²SCAN on four k-points": {"eV": 5.44, "percent_over_r²SCAN": 0.3}}, "the_methods_agree_on_its_sign": true}, "spin": "In r²SCAN, a start from parallel moments on the atoms around the damage finds no lower state with spin."}, "projectiles_from_r²SCAN's_threshold_for_any_damage": {"about": "The least energy with which each could hand a free atom of this element 16.4 eV, in one head-on collision. These aren't a real ion's thresholds: it loses energy on its way in and pushes on several atoms at once, but in a compound can hand on more by way of another element's atom.", "ions_eV": {"H": 118.0, "He": 36.4, "B": 20.1, "F": 16.9, "Ar": 17.0, "As": 21.1, "Xe": 29.0}, "electron_keV": 173.0}, "structures": {"about": "Lengths are in Å, positions are Cartesian, and atoms are counted from 0.", "primitive_cell": {"symbols": ["Al", "As"], "cell": [[0.0, 2.8381, 2.8381], [2.8381, 0.0, 2.8381], [2.8381, 2.8381, 0.0]], "positions": [[0.0, 0.0, 0.0], [1.4191, 1.4191, 1.4191]]}, "struck_atom_of_the_primitive_cell": 0, "supercell_in_primitive_vectors": [[-5, 2, 2], [-2, 5, -1], [2, 1, -5]], "struck_atom_of_the_supercell": {"number": 0, "starts_at": [14.191, -11.352, -2.838]}, "supercell_after_the_kick_of_17.2_eV": {"symbols": ["Al", "As", "Al", "As", "Al", "As", "Al", "As", "Al", "As", "Al", "As", "Al", "As", "Al", "As", "Al", "As", "Al", "As", "Al", "As", "Al", "As", "Al", "As", "Al", "As", "Al", "As", "Al", "As", "Al", "As", "Al", "As", "Al", "As", "Al", "As", "Al", "As", "Al", "As", "Al", "As", "Al", "As", "Al", "As", "Al", "As", "Al", "As", "Al", "As", "Al", "As", "Al", "As", "Al", "As", "Al", "As", "Al", "As", "Al", "As", "Al", "As", "Al", "As", "Al", "As", "Al", "As", "Al", "As", "Al", "As", "Al", "As", "Al", "As", "Al", "As", "Al", "As", "Al", "As", "Al", "As", "Al", "As", "Al", "As", "Al", "As", "Al", "As", "Al", "As", "Al", "As", "Al", "As", "Al", "As", "Al", "As", "Al", "As", "Al", "As", "Al", "As", "Al", "As", "Al", "As", "Al", "As", "Al", "As", "Al", "As", "Al", "As", "Al", "As", "Al", "As", "Al", "As", "Al", "As", "Al", "As", "Al", "As", "Al", "As", "Al", "As"], "cell": [[11.3525, -8.5144, -8.5144], [11.3525, -8.5144, 8.5144], [-11.3525, -8.5144, 8.5144]], "positions": [[16.97, -8.58, -5.62], [15.45, -10.1, -1.55], [14.11, -14.12, -0.07], [15.6, -12.77, 1.39], [14.19, -17.03, 2.84], [15.62, -15.61, 4.25], [17.01, -14.17, 2.81], [18.44, -12.78, 4.25], [14.2, -19.87, 5.68], [15.61, -18.45, 7.1], [8.51, -8.51, -5.68], [9.93, -7.11, -4.24], [8.55, -11.35, -2.84], [9.96, -9.95, -1.42], [11.4, -8.59, -2.92], [12.76, -7.16, -1.41], [8.59, -14.13, -0.06], [9.93, -12.77, 1.44], [11.42, -11.44, -0.07], [12.77, -9.95, 1.39], [8.63, -17.06, 2.87], [9.96, -15.59, 4.28], [11.38, -14.19, 2.83], [12.78, -12.77, 4.26], [14.19, -11.36, 2.8], [15.6, -9.94, 4.25], [8.56, -19.96, 5.78], [9.93, -18.43, 7.11], [11.37, -17.04, 5.69], [12.77, -15.61, 7.11], [14.19, -14.2, 5.67], [15.62, -12.78, 7.1], [8.49, -22.7, 8.51], [9.92, -21.28, 9.93], [5.68, -8.52, -2.84], [7.1, -7.11, -1.42], [2.82, -14.18, -0.01], [4.24, -12.75, 1.4], [5.69, -11.33, 0.0], [7.1, -9.93, 1.42], [8.54, -8.53, -0.02], [9.94, -7.11, 1.41], [2.58, -17.09, 2.9], [4.24, -15.63, 4.28], [5.65, -14.08, 2.87], [7.11, -12.75, 4.29], [8.52, -11.34, 2.84], [9.94, -9.93, 4.26], [11.37, -8.54, 2.81], [12.76, -7.1, 4.25], [5.61, -17.1, 5.94], [7.12, -15.59, 7.12], [8.52, -14.18, 5.7], [9.94, -12.76, 7.11], [11.35, -11.36, 5.67], [12.77, -9.92, 7.1], [5.6, -19.79, 8.46], [7.09, -18.46, 9.93], [8.51, -17.02, 8.56], [9.94, -15.6, 9.95], [-0.01, -11.36, 0.01], [1.41, -9.93, 1.42], [2.84, -8.51, 0.01], [4.24, -7.1, 1.43], [5.67, -5.71, 0.01], [7.12, -4.28, 1.4], [-0.04, -14.2, 2.84], [1.41, -12.78, 4.24], [2.83, -11.33, 2.85], [4.25, -9.92, 4.26], [5.68, -8.51, 2.84], [7.09, -7.1, 4.27], [2.74, -14.14, 5.78], [4.27, -12.78, 7.11], [5.66, -11.33, 5.69], [7.09, -9.93, 7.1], [8.51, -8.52, 5.67], [9.92, -7.09, 7.09], [2.92, -17.12, 8.46], [4.24, -15.63, 9.93], [5.68, -14.2, 8.56], [7.1, -12.77, 9.95], [8.51, -11.35, 8.52], [9.93, -9.94, 9.94], [5.68, -17.03, 11.34], [7.1, -15.61, 12.76], [0.01, -5.66, 0.03], [1.41, -4.26, 1.48], [2.74, -2.93, -0.05], [4.24, -1.44, 1.44], [-2.85, -11.35, 2.84], [-1.41, -9.94, 4.25], [0.02, -8.49, 2.86], [1.42, -7.07, 4.27], [2.92, -5.63, 2.92], [4.11, -4.14, 4.42], [-2.84, -14.2, 5.67], [-1.41, -12.79, 7.09], [0.0, -11.35, 5.68], [1.43, -9.93, 7.09], [2.84, -8.48, 5.68], [4.25, -7.07, 7.1], [5.6, -5.63, 5.6], [7.03, -4.26, 7.1], [0.01, -14.22, 8.5], [1.42, -12.79, 9.93], [2.83, -11.35, 8.52], [4.26, -9.93, 9.93], [5.66, -8.49, 8.5], [7.08, -7.1, 9.93], [2.84, -14.2, 11.35], [4.26, -12.77, 12.77], [5.68, -11.35, 11.36], [7.1, -9.94, 12.78], [2.83, -17.04, 14.17], [4.24, -15.59, 15.59], [-0.04, 0.0, 0.01], [1.39, 1.45, 1.4], [-2.81, -5.65, 2.86], [-1.39, -4.26, 4.27], [0.05, -2.75, 2.92], [1.54, -1.58, 4.41], [-5.69, -11.36, 5.65], [-4.24, -9.96, 7.07], [-2.83, -8.51, 5.66], [-1.42, -7.11, 7.09], [0.07, -5.6, 5.76], [1.53, -4.15, 6.98], [-2.82, -11.37, 8.51], [-1.4, -9.96, 9.92], [0.02, -8.5, 8.52], [1.44, -7.09, 9.93], [-2.84, -14.23, 11.35], [-1.43, -12.78, 12.76], [0.02, -11.37, 11.36], [1.43, -9.94, 12.78], [-0.01, -14.2, 14.19], [1.41, -12.77, 15.6], [-5.67, -5.68, 5.65], [-4.27, -4.26, 7.09], [-5.7, -8.55, 8.4], [-4.29, -7.13, 9.97], [-5.74, -11.61, 11.42], [-4.28, -9.95, 12.79]]}}, "run_times": ["r²SCAN relaxation of the crystal's own cell in VASP (2 atoms): 82 s on 16 vCPUs (AMD EPYC).", "r²SCAN relaxation in VASP (144 atoms): 233 s on 32 vCPUs (Intel Xeon).", "a leg of a r²SCAN trajectory in VASP, 9 runs (144 atoms): 206 to 3,649 s each on 32 vCPUs (AMD EPYC, Intel Xeon).", "r²SCAN relaxation after a trajectory, in VASP (144 atoms): 345 s on 32 vCPUs (Intel Xeon).", "single points in VASP (r²SCAN, PBEsol, RPBE), 3 runs (144 atoms): 103 to 256 s each on 32 vCPUs (AMD EPYC).", "single point in VASP (r²SCAN), 4 runs (144 atoms): 193 to 321 s each on 32 vCPUs (AMD EPYC, Intel Xeon).", "single points in VASP (r²SCAN, HSE06), 3 runs (144 atoms): 1,118 to 1,288 s each on 32 vCPUs (AMD EPYC).", "r²SCAN single point in VASP, with Bader's charges by critic2 (144 atoms): 220 s on 32 vCPUs (AMD EPYC)."]}